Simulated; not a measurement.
{"formula": "C7H7ClN4", "space_group": "P2_1/c", "property": "relaxed structure and formation energy", "method": {"name": "r²SCAN+rVV10", "program": "dft", "known_error": "On molecular and organic crystals with hydrogen in our tests, none with a Hubbard U, it put 14 formation energies 0.1 eV per atom below their measured enthalpies, and made volumes 5% too small, on average. Its competing phases and elements may have used any of our builds. Put on one zero, their energies agreed within 0.13 meV per atom in nine of ten, but about one magnetic run in fifty ended in another state."}, "notes": ["The hull is built from a list of measured and predicted phases of these elements, in the same method. Most of those were relaxed by a learned potential and then loosely by DFT, which in a few left the potential's cell as it was.", "The formation energy leaves out zero-point energy, which matters with so much hydrogen.", "The cohesive energy is relative to free atoms, and not to free molecules.", "An organic compound can lie far above the hull and still keep, since its bonds change only over high barriers.", "The groups are judged by their atoms' distances, and leave out bonds to metals.", "A label such as C1 counts that element's sites, in the structure's order.", "The formation energy is relative to graphite, H₂ molecules, N₂ molecules and Cl₂ molecules.", "Our list of phases has no other structure of this formula, so none was compared.", "In a crystal of molecules, the gap in r²SCAN+rVV10 was typically 35 to 45% narrower than by G₀W₀ in our tests."], "structure": {"cell": {"a": 7.69, "b": 15.72, "c": 6.699, "beta": 91.4}, "sites": [["C", "4e", 0.006, 0.1531, 0.1519], ["C", "4e", 0.181, 0.6639, 0.3438], ["C", "4e", 0.1965, 0.5095, 0.2579], ["C", "4e", 0.2985, 0.1324, 0.6546], ["C", "4e", 0.4028, 0.19, 0.7773], ["C", "4e", 0.4475, 0.5772, 0.2948], ["C", "4e", 0.4833, 0.0038, 0.7394], ["H", "4e", 0.0594, 0.0066, 0.7471], ["H", "4e", 0.159, 0.1472, 0.665], ["H", "4e", 0.2136, 0.7091, 0.2269], ["H", "4e", 0.2268, 0.6885, 0.4883], ["H", "4e", 0.336, 0.1398, 0.4993], ["H", "4e", 0.3945, 0.5367, 0.7833], ["H", "4e", 0.4677, 0.1298, 0.1711], ["N", "4e", 0.1546, 0.1444, 0.1477], ["N", "4e", 0.2694, 0.5836, 0.306], ["N", "4e", 0.325, 0.0446, 0.7184], ["N", "4e", 0.4875, 0.2352, 0.8738], ["Cl", "4e", 0.1409, 0.6205, 0.8394]], "relaxed_in": "r²SCAN+rVV10", "before_relaxation": {"source": "a measured one from the Crystallography Open Database", "space_group": "P2_1/c", "cell": {"a": 7.767, "b": 15.882, "c": 6.924, "beta": 91.66}, "sites": [["C", "4e", 0.0085, 0.1498, 0.153], ["C", "4e", 0.1784, 0.6629, 0.345], ["C", "4e", 0.1969, 0.5097, 0.2519], ["C", "4e", 0.3025, 0.1306, 0.6486], ["C", "4e", 0.4001, 0.1886, 0.7767], ["C", "4e", 0.4479, 0.5775, 0.2975], ["C", "4e", 0.4832, 0.0017, 0.7406], ["H", "4e", 0.0772, 0.0027, 0.7439], ["H", "4e", 0.1787, 0.1454, 0.6483], ["H", "4e", 0.2055, 0.7052, 0.2452], ["H", "4e", 0.2193, 0.685, 0.4719], ["H", "4e", 0.3429, 0.1363, 0.5149], ["H", "4e", 0.4058, 0.525, 0.7776], ["H", "4e", 0.4712, 0.1207, 0.1725], ["N", "4e", 0.1533, 0.1393, 0.1514], ["N", "4e", 0.2681, 0.5832, 0.3036], ["N", "4e", 0.3255, 0.0432, 0.7136], ["N", "4e", 0.4775, 0.2334, 0.8729], ["Cl", "4e", 0.1428, 0.6194, 0.84]]}}, "values": {"formation_energy_eV_per_atom": 0.011, "energy_above_hull_meV_per_atom": 325, "cohesive_energy_eV_per_atom": 4.77, "band_gap_eV": 4.22, "gap_is_direct": false, "least_direct_gap_eV": 4.24, "density_g_per_cm3": 1.5, "volume_Å3_per_atom": 10.65, "magnetic_order": "none", "covalent_groups_of_non_metals_per_formula_unit": {"C7H7N4": 1}, "dimensions_of_bonding": 0, "is_polar": false, "nearest_neighbours_Å": {"C–H": 1.07, "C–N": 1.15, "H–Cl": 2.34}, "neighbours": {"C1 and C5": "1 N at 1.15 Å and 1 C at 1.45 Å (N–C–C 179 to 180°)", "C2 and C4": "2 H at 1.09 to 1.10 Å (109° apart), 1 C at 1.45 Å and 1 N at 1.46 Å (C–C–N 111 to 112°)", "C3": "1 H at 1.08 Å and 2 N at 1.33 and 1.34 Å (N–C–N 107°)", "C6 and C7": "1 H at 1.07 to 1.09 Å, 1 C at 1.36 Å and 1 N at 1.38 Å (C–C–N 106 to 107°)", "H1, H2, H3, H4, H5, H6 and H7": "1 C at 1.07 to 1.10 Å", "N1 and N4": "1 C at 1.15 Å", "N2 and N3": "3 C at 1.33 to 1.46 Å", "Cl": "3 H (1 at 2.34, 1 at 2.39 and 1 at 2.42 Å)"}, "lowest_mixture_of_other_formulas": [{"formula": "C3H6N6", "space_group": "P2_1/c", "share_of_atoms": 0.395, "formation_energy_eV_per_atom": -0.23}, {"formula": "NH4Cl", "space_group": "P-43m", "share_of_atoms": 0.316, "formation_energy_eV_per_atom": -0.706, "structure_is_from": "the Materials Project"}, {"formula": "C", "share_of_atoms": 0.289}], "energy_above_that_mixture_meV_per_atom": 325}, "measured": ["Measured at 140 K: a = 7.767 Å, b = 15.882 Å, c = 6.924 Å and β = 91.66° (Fei et al., Organometallics, 2007; COD 4072687). The relaxed volume is 5.2% smaller. In the measured cell, the relaxed fractional coordinates put every atom but H within 0.09 Å of its measured place, and every H within 0.21 Å. A measured place of H is often rough, above all where it was found with X-rays, which hardly see H and put it too near the atom that it is bonded to."], "notes_on_the_results": {"notes": ["DFT reaches this structure both by itself and after a learned potential has taken the relaxation's first steps. No distortion of lower symmetry was looked for, except any that an order of spins or orbitals brings, so the crystal may be unstable against one.", "Its volume ends 5% smaller than in the measured structure from which it began. The calculation leaves out thermal and zero-point expansion.", "The strongest bonds, judged by their lengths, form separate C₇H₇N₄ groups and single Cl atoms, and the shortest contact between those is H–H at 2.27 Å. That joins two of one kind of part, and not parts of different kinds. Between atoms other than H it is C–N at 3.03 Å.", "No moments survive from a start with parallel spins.", "The band gap is indirect, from the zone-boundary point k = (0.5, 0, 0) to Γ. The least direct gap lies at Γ. Here k is in the reciprocal axes of the conventional cell."]}, "run_times": {"relaxation_and_ground_state": ["The learned potential PET-MAD, first guess at the structure, which DFT may not use (76 atoms): 24 s on 4 vCPUs (Intel Xeon).", "r²SCAN+rVV10 single point, 2 runs (76 atoms, 12 k-points, spin-polarised): 16 to 18 s each on 16 vCPUs.", "r²SCAN+rVV10 relaxation, 4 runs (76 atoms): from 13 s (8 k-points, 3 steps) to 44 s (12 k-points, 14 steps) on 16 vCPUs, summing to 1.8 min.", "r²SCAN+rVV10 single point with band energies, 2 runs (76 atoms, 12 k-points): 13 s (bands at 10 k-points) and 18 s (bands at 28 k-points) on 16 vCPUs.", "Together these used 48 vCPU-minutes."]}}